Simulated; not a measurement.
{"formula": "Fe2BP3O12", "space_group": "P6_3/m", "property": "infrared spectrum", "method": {"name": "r²SCAN+U (U = 2.5 eV on Fe), from the harmonic vibrations at Γ and the Born charges, with those charges from Berry phases, and with the electronic permittivity in HSE06", "program": "dft", "known_error": "In our tests of r²SCAN on 200 measured infrared and Raman lines of 41 crystals, half of the frequencies were within 1.6% and nine in ten within 7%, soft ones worst, but no intensity was compared with a measurement; none of those tests was on a magnet."}, "notes": ["In our tests HSE06's electronic permittivity was 5% below the measured one in MnO, and 7 to 25% below PBEsol+U's in four oxides.", "By symmetry, the optical modes are 10Ag + 7E1g + 11E2g, seen in Raman spectra alone; 7Au + 10E1u, seen in infrared spectra alone; and 8Bg + 10Bu + 7E2u, seen in neither.", "Only a few kinds of bond are examined in naming a mode's motion, so it may also stretch others.", "The lines are at their harmonic, transverse frequencies. Stability away from Γ wasn't calculated. Intensities are areas, averaged over directions and for a mole of the formula as it's written. A relative one has the largest as 100, and is null where symmetry forbids the line. Brackets give the direction of the field that is absorbed. Only the main shares of the kinetic energy are given.", "The remaining notes are on the crystal's structure and ground state.", "In our tests on oxides, the gap in r²SCAN with a U missed measured ones by 0.5 eV on average, and was about as often too wide as too narrow.", "r²SCAN+U can choose the wrong magnetic order, or give one to a crystal that really has none."], "caution": "Some of these results are doubtful; see the notes after them.", "values": {"infrared_active_lines": 17, "strongest_line_cm-1": 1060, "its_intensity_km_per_mol": 3883, "total_intensity_km_per_mol": 19243, "highest_polar_longitudinal_frequency_cm-1": 1464, "lines": [{"frequency_cm-1": 81, "symmetry": "Bg", "relative_intensity": null, "raman_active": false, "kinetic_energy": "O 72%, Fe 22%", "motion": "bends BP₃O₁₂ groups"}, {"frequency_cm-1": 92, "symmetry": "E2u", "relative_intensity": null, "raman_active": false, "kinetic_energy": "O 68%, Fe 25%", "motion": "bends BP₃O₁₂ groups"}, {"frequency_cm-1": 104, "symmetry": "E1g", "relative_intensity": null, "raman_active": true, "kinetic_energy": "O 57%, Fe 35%"}, {"frequency_cm-1": 131, "symmetry": "E2u", "relative_intensity": null, "raman_active": false, "kinetic_energy": "O 60%, Fe 21%, P 19%", "motion": "turns BP₃O₁₂ groups"}, {"frequency_cm-1": 133, "symmetry": "E1g", "relative_intensity": null, "raman_active": true, "kinetic_energy": "O 75%"}, {"frequency_cm-1": 143, "symmetry": "E2g", "relative_intensity": null, "raman_active": true, "kinetic_energy": "O 52%, P 22%, Fe 22%", "motion": "shifts BP₃O₁₂ groups"}, {"frequency_cm-1": 188, "symmetry": "Ag", "relative_intensity": null, "raman_active": true, "kinetic_energy": "O 59%, P 25%, Fe 16%", "motion": "turns BP₃O₁₂ groups"}, {"frequency_cm-1": 198, "symmetry": "Bg", "relative_intensity": null, "raman_active": false, "kinetic_energy": "O 74%, Fe 18%", "motion": "bends BP₃O₁₂ groups"}, {"frequency_cm-1": 200, "symmetry": "Bu", "relative_intensity": null, "raman_active": false, "kinetic_energy": "O 73%, P 18%", "motion": "bends BP₃O₁₂ groups"}, {"frequency_cm-1": 202, "symmetry": "E2g", "relative_intensity": null, "raman_active": true, "kinetic_energy": "O 60%, Fe 20%, P 20%"}, {"frequency_cm-1": 210, "symmetry": "E1g", "relative_intensity": null, "raman_active": true, "kinetic_energy": "O 88%", "motion": "bends BP₃O₁₂ groups"}, {"frequency_cm-1": 211, "symmetry": "Au (∥ c)", "relative_intensity": 5, "raman_active": false, "kinetic_energy": "O 80%, Fe 19%", "motion": "bends BP₃O₁₂ groups"}, {"frequency_cm-1": 220, "symmetry": "Bg", "relative_intensity": null, "raman_active": false, "kinetic_energy": "O 49%, Fe 39%", "motion": "bends BP₃O₁₂ groups"}, {"frequency_cm-1": 229, "symmetry": "Ag", "relative_intensity": null, "raman_active": true, "kinetic_energy": "O 60%, Fe 27%", "motion": "bends BP₃O₁₂ groups"}, {"frequency_cm-1": 229, "symmetry": "Au (∥ c)", "relative_intensity": 2, "raman_active": false, "kinetic_energy": "O 71%, B 16%", "motion": "bends BP₃O₁₂ groups"}, {"frequency_cm-1": 230, "symmetry": "E1u (⊥ c)", "relative_intensity": 6, "raman_active": false, "kinetic_energy": "O 75%, P 19%", "motion": "bends BP₃O₁₂ groups"}, {"frequency_cm-1": 239, "symmetry": "Bg", "relative_intensity": null, "raman_active": false, "kinetic_energy": "O 61%, P 19%, Fe 15%", "motion": "shifts BP₃O₁₂ groups"}, {"frequency_cm-1": 244, "symmetry": "E2u", "relative_intensity": null, "raman_active": false, "kinetic_energy": "O 62%, Fe 37%", "motion": "bends BP₃O₁₂ groups"}, {"frequency_cm-1": 248, "symmetry": "E2g", "relative_intensity": null, "raman_active": true, "kinetic_energy": "O 58%, Fe 25%", "motion": "bends BP₃O₁₂ groups"}, {"frequency_cm-1": 250, "symmetry": "E2u", "relative_intensity": null, "raman_active": false, "kinetic_energy": "O 85%", "motion": "bends BP₃O₁₂ groups"}, {"frequency_cm-1": 251, "symmetry": "Au (∥ c)", "relative_intensity": 12, "raman_active": false, "kinetic_energy": "O 64%, Fe 31%", "motion": "bends BP₃O₁₂ groups"}, {"frequency_cm-1": 253, "symmetry": "E1g", "relative_intensity": null, "raman_active": true, "kinetic_energy": "O 57%, Fe 43%"}, {"frequency_cm-1": 257, "symmetry": "Bu", "relative_intensity": null, "raman_active": false, "kinetic_energy": "O 57%, P 29%", "motion": "turns BP₃O₁₂ groups"}, {"frequency_cm-1": 270, "symmetry": "E1u (⊥ c)", "relative_intensity": 20, "raman_active": false, "kinetic_energy": "Fe 49%, O 40%"}, {"frequency_cm-1": 305, "symmetry": "Ag", "relative_intensity": null, "raman_active": true, "kinetic_energy": "O 51%, Fe 33%, P 16%", "motion": "bends BP₃O₁₂ groups"}, {"frequency_cm-1": 324, "symmetry": "Bu", "relative_intensity": null, "raman_active": false, "kinetic_energy": "O 84%", "motion": "bends BP₃O₁₂ groups"}, {"frequency_cm-1": 351, "symmetry": "Ag", "relative_intensity": null, "raman_active": true, "kinetic_energy": "O 80%, Fe 16%", "motion": "bends BP₃O₁₂ groups"}, {"frequency_cm-1": 367, "symmetry": "Bu", "relative_intensity": null, "raman_active": false, "kinetic_energy": "Fe 64%, O 34%"}, {"frequency_cm-1": 368, "symmetry": "E1u (⊥ c)", "relative_intensity": 20, "raman_active": false, "kinetic_energy": "O 80%", "motion": "bends BP₃O₁₂ groups"}, {"frequency_cm-1": 391, "symmetry": "E2g", "relative_intensity": null, "raman_active": true, "kinetic_energy": "O 73%, Fe 22%", "motion": "bends BP₃O₁₂ groups"}, {"frequency_cm-1": 422, "symmetry": "E2u", "relative_intensity": null, "raman_active": false, "kinetic_energy": "O 98%", "motion": "bends BP₃O₁₂ groups"}, {"frequency_cm-1": 423, "symmetry": "E1u (⊥ c)", "relative_intensity": 6, "raman_active": false, "kinetic_energy": "O 87%", "motion": "bends BP₃O₁₂ groups"}, {"frequency_cm-1": 430, "symmetry": "E2g", "relative_intensity": null, "raman_active": true, "kinetic_energy": "O 88%", "motion": "bends BP₃O₁₂ groups"}, {"frequency_cm-1": 431, "symmetry": "Au (∥ c)", "relative_intensity": 17, "raman_active": false, "kinetic_energy": "O 89%", "motion": "bends BP₃O₁₂ groups"}, {"frequency_cm-1": 448, "symmetry": "E1g", "relative_intensity": null, "raman_active": true, "kinetic_energy": "O 95%", "motion": "bends BP₃O₁₂ groups"}, {"frequency_cm-1": 461, "symmetry": "Ag", "relative_intensity": null, "raman_active": true, "kinetic_energy": "O 91%", "motion": "bends BP₃O₁₂ groups"}, {"frequency_cm-1": 464, "symmetry": "Bu", "relative_intensity": null, "raman_active": false, "kinetic_energy": "O 92%", "motion": "bends BP₃O₁₂ groups"}, {"frequency_cm-1": 473, "symmetry": "Bg", "relative_intensity": null, "raman_active": false, "kinetic_energy": "O 92%", "motion": "bends BP₃O₁₂ groups"}, {"frequency_cm-1": 509, "symmetry": "E1u (⊥ c)", "relative_intensity": 25, "raman_active": false, "kinetic_energy": "O 64%, P 27%", "motion": "bends BP₃O₁₂ groups"}, {"frequency_cm-1": 523, "symmetry": "E2g", "relative_intensity": null, "raman_active": true, "kinetic_energy": "O 61%, P 25%", "motion": "bends BP₃O₁₂ groups"}, {"frequency_cm-1": 555, "symmetry": "Bu", "relative_intensity": null, "raman_active": false, "kinetic_energy": "O 67%, P 33%", "motion": "bends BP₃O₁₂ groups"}, {"frequency_cm-1": 578, "symmetry": "Ag", "relative_intensity": null, "raman_active": true, "kinetic_energy": "O 66%, P 27%", "motion": "bends BP₃O₁₂ groups"}, {"frequency_cm-1": 580, "symmetry": "E2g", "relative_intensity": null, "raman_active": true, "kinetic_energy": "O 67%, P 30%", "motion": "bends BP₃O₁₂ groups"}, {"frequency_cm-1": 585, "symmetry": "Au (∥ c)", "relative_intensity": 4, "raman_active": false, "kinetic_energy": "O 53%, P 30%, B 16%", "motion": "bends BP₃O₁₂ groups"}, {"frequency_cm-1": 589, "symmetry": "E1u (⊥ c)", "relative_intensity": 12, "raman_active": false, "kinetic_energy": "O 63%, P 30%", "motion": "bends BP₃O₁₂ groups"}, {"frequency_cm-1": 596, "symmetry": "E1g", "relative_intensity": null, "raman_active": true, "kinetic_energy": "O 68%, P 27%", "motion": "bends BP₃O₁₂ groups"}, {"frequency_cm-1": 601, "symmetry": "Bg", "relative_intensity": null, "raman_active": false, "kinetic_energy": "O 57%, B 20%, P 18%", "motion": "bends BP₃O₁₂ groups"}, {"frequency_cm-1": 602, "symmetry": "E2u", "relative_intensity": null, "raman_active": false, "kinetic_energy": "O 67%, P 27%", "motion": "bends BP₃O₁₂ groups"}, {"frequency_cm-1": 625, "symmetry": "Au (∥ c)", "relative_intensity": 7, "raman_active": false, "kinetic_energy": "B 63%, O 33%", "motion": "bends BP₃O₁₂ groups"}, {"frequency_cm-1": 671, "symmetry": "Ag", "relative_intensity": null, "raman_active": true, "kinetic_energy": "O 52%, P 47%", "motion": "stretches P–O"}, {"frequency_cm-1": 671, "symmetry": "Bu", "relative_intensity": null, "raman_active": false, "kinetic_energy": "O 50%, P 47%", "motion": "stretches P–O"}, {"frequency_cm-1": 675, "symmetry": "Bg", "relative_intensity": null, "raman_active": false, "kinetic_energy": "B 61%, O 35%", "motion": "bends BP₃O₁₂ groups"}, {"frequency_cm-1": 888, "symmetry": "E1u (⊥ c)", "relative_intensity": 26, "raman_active": false, "kinetic_energy": "O 63%, P 25%", "motion": "stretches P–O"}, {"frequency_cm-1": 889, "symmetry": "E2g", "relative_intensity": null, "raman_active": true, "kinetic_energy": "O 60%, P 27%", "motion": "stretches P–O"}, {"frequency_cm-1": 976, "symmetry": "E2g", "relative_intensity": null, "raman_active": true, "kinetic_energy": "O 78%, P 21%", "motion": "stretches P–O"}, {"frequency_cm-1": 977, "symmetry": "E1u (⊥ c)", "relative_intensity": 67, "raman_active": false, "kinetic_energy": "O 80%, P 18%", "motion": "stretches P–O"}, {"frequency_cm-1": 1039, "symmetry": "Bu", "relative_intensity": null, "raman_active": false, "kinetic_energy": "O 88%", "motion": "stretches P–O"}, {"frequency_cm-1": 1049, "symmetry": "Ag", "relative_intensity": null, "raman_active": true, "kinetic_energy": "O 67%, P 32%", "motion": "stretches P–O antisymmetrically"}, {"frequency_cm-1": 1054, "symmetry": "E2g", "relative_intensity": null, "raman_active": true, "kinetic_energy": "O 69%, P 30%", "motion": "stretches P–O"}, {"frequency_cm-1": 1060, "symmetry": "E1u (⊥ c)", "relative_intensity": 100, "raman_active": false, "kinetic_energy": "O 67%, P 33%", "motion": "stretches P–O antisymmetrically"}, {"frequency_cm-1": 1081, "symmetry": "Ag", "relative_intensity": null, "raman_active": true, "kinetic_energy": "O 88%", "motion": "stretches P–O"}, {"frequency_cm-1": 1094, "symmetry": "E1g", "relative_intensity": null, "raman_active": true, "kinetic_energy": "O 60%, P 40%", "motion": "stretches P–O antisymmetrically"}, {"frequency_cm-1": 1097, "symmetry": "E2u", "relative_intensity": null, "raman_active": false, "kinetic_energy": "O 60%, P 40%", "motion": "stretches P–O antisymmetrically"}, {"frequency_cm-1": 1160, "symmetry": "Au (∥ c)", "relative_intensity": 84, "raman_active": false, "kinetic_energy": "O 62%, P 37%", "motion": "stretches P–O antisymmetrically"}, {"frequency_cm-1": 1179, "symmetry": "Bu", "relative_intensity": null, "raman_active": false, "kinetic_energy": "O 87%", "motion": "stretches B–O symmetrically"}, {"frequency_cm-1": 1191, "symmetry": "Bg", "relative_intensity": null, "raman_active": false, "kinetic_energy": "O 59%, P 41%", "motion": "stretches P–O antisymmetrically"}, {"frequency_cm-1": 1205, "symmetry": "Ag", "relative_intensity": null, "raman_active": true, "kinetic_energy": "O 85%, P 15%", "motion": "stretches B–O symmetrically"}, {"frequency_cm-1": 1212, "symmetry": "Bu", "relative_intensity": null, "raman_active": false, "kinetic_energy": "O 67%, P 33%", "motion": "stretches P–O antisymmetrically"}, {"frequency_cm-1": 1384, "symmetry": "E2g", "relative_intensity": null, "raman_active": true, "kinetic_energy": "B 64%, O 35%", "motion": "stretches B–O antisymmetrically"}, {"frequency_cm-1": 1398, "symmetry": "E1u (⊥ c)", "relative_intensity": 82, "raman_active": false, "kinetic_energy": "B 65%, O 34%", "motion": "stretches B–O antisymmetrically"}]}, "structure": {"cell": {"a": 8.037, "c": 7.44}, "sites": [["Fe", "4f", "1/3", "2/3", 0.0485], ["B", "2a", 0, 0, 0.25], ["P", "6h", 0.3601, 0.0452, 0.25], ["O", "6h", 0.0577, 0.1903, 0.25], ["O", "6h", 0.1251, 0.5219, 0.25], ["O", "12i", 0.1629, 0.7298, 0.5798]], "relaxed_in": "r²SCAN+U (U = 2.5 eV on Fe)", "starting_structure": "a measured one from the Crystallography Open Database"}, "ground_state": {"method": "r²SCAN+U", "program": "dft", "energy_above_hull_meV_per_atom": 0, "magnetic_order": "antiferromagnetic"}, "notes_on_the_results": {"notes": ["The second strongest line, at 1160 cm⁻¹, is 84% as strong as the strongest, so a small error could make them change places.", "The Born charges, as means over directions and each element's atoms, are 3.76 for Fe, 2.59 for B, 4.19 for P and −1.89 for O. A line's dipole needn't follow from the mean Born charges, since their principal values run from 0.86 to 3.45 for B and from −3.49 to −0.79 for O."]}, "run_times": {"this_property": ["r²SCAN+U finite-difference Γ-point phonons with their ground state (36 atoms, 3×3×3 k-mesh, spin-polarised): 17 min on 16 vCPUs (AMD EPYC).", "r²SCAN+U single point with Berry-phase polarisation, 24 runs (36 atoms, 3×3×3 k-mesh, spin-polarised): 59 s to 3.7 min each on 16 vCPUs, summing to 48 min.", "HSE06 single point (36 atoms, 2×2×2 k-mesh, spin-polarised): 28 s on 16 vCPUs (AMD EPYC).", "HSE06 DFPT permittivity and Born charges with their ground state (36 atoms, 2×2×2 k-mesh, spin-polarised): 8.6 min on 32 vCPUs (AMD EPYC).", "Together these used 22 vCPU-hours."]}}